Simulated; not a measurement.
{"formula": "NbFe3Al2", "space_group": "C2/m", "property": "relaxed structure and formation energy", "method": {"name": "r²SCAN", "program": "dft", "known_error": "On magnetic metals in our tests, it missed measured formation enthalpies by 0.08 eV per atom and volumes by 2% on average. Its competing phases and elements may have used any of our builds. Put on one zero, their energies agreed within 0.13 meV per atom in nine of ten, but about one magnetic run in fifty ended in another state."}, "notes": ["A learned potential took the relaxation's first steps, and DFT finished it. No distortion of lower symmetry was looked for, except any that an order of spins or orbitals brings, so the crystal may be unstable against one.", "The hull is built from a list of measured and predicted phases of these elements, in the same method. Most of those were relaxed by a learned potential and then loosely by DFT, which in a few left the potential's cell as it was.", "In our tests the cohesive energies of 22 transition metals missed by 0.4 eV per atom on average, and a compound carries its elements' errors in proportion.", "The states at the Fermi level are averaged over about 0.1 eV.", "A label such as Fe1 counts that element's sites, in the structure's order.", "The formation energy is relative to bcc Nb, ferromagnetic bcc Fe and fcc Al.", "r²SCAN puts the magnetic metals Cr, Fe and Co too low in energy beside many of their compounds, so one that has been made can seem unstable, most of all where that element is among its competing phases. In our tests, the formation energies of CoSb, Co₂P, Zr₂Co, HfCo₂, FeGe, FeSi and Cr₃Si lay about 0.1 to 0.2 eV per atom above measured ones, but those of Pt's alloys with Cr or Fe (CrPt₃, FePt, FePt₃ and Fe₃Pt) lay about as far below.", "r²SCAN can give a metal moments that are too large, or that the real one lacks, and can choose the wrong order."], "structure": {"cell": {"a": 7.191, "b": 4.266, "c": 10.342, "beta": 92.45}, "sites": [["Nb", "4i", 0.3398, 0, 0.1673], ["Fe", "4i", 0.0087, 0, 0.2549], ["Fe", "4i", 0.3299, 0, 0.9164], ["Fe", "4i", 0.3524, 0, 0.4264], ["Al", "2a", 0, 0, 0], ["Al", "2c", 0, 0, 0.5], ["Al", "4i", 0.3201, 0, 0.67]], "relaxed_in": "r²SCAN", "before_relaxation": {"source": "a calculated one from the Alexandria database", "space_group": "P-3m1", "cell": {"a": 4.157, "c": 10.154}, "sites": [["Nb", "2d", "1/3", "2/3", 0.17], ["Fe", "2c", 0, 0, 0.2547], ["Fe", "2d", "1/3", "2/3", 0.4222], ["Fe", "2d", "1/3", "2/3", 0.9163], ["Al", "1a", 0, 0, 0], ["Al", "1b", 0, 0, 0.5], ["Al", "2d", "1/3", "2/3", 0.6648]]}}, "values": {"formation_energy_eV_per_atom": -0.192, "energy_above_hull_meV_per_atom": 81, "cohesive_energy_eV_per_atom": 4.79, "band_gap_eV": 0.0, "states_at_fermi_level_per_eV_per_atom": 0.62, "unenhanced_sommerfeld_coefficient_mJ_per_K2_per_mol_of_atoms": 1.46, "density_g_per_cm3": 6.59, "volume_Å3_per_atom": 13.21, "magnetic_order": "antiferromagnetic", "kind_of_order_is_decided_in_this_method": true, "net_moment_μB_per_formula_unit": 0.0, "dimensions_of_bonding": 3, "is_polar": false, "nearest_neighbours_Å": {"Fe–Al": 2.49, "Nb–Fe": 2.56}, "neighbours": {"Nb": "8 Fe at 2.56 to 2.68 Å and 6 Al at 2.91 to 3.01 Å", "Fe1": "5 Al at 2.52 to 2.63 Å, 3 Nb (1 at 2.58 and 2 at 2.60 Å) and 6 Fe at 2.95 to 3.04 Å", "Fe2": "4 Al (1 at 2.55, 1 at 2.56 and 2 at 2.59 Å), 4 Nb (1 at 2.56 and 3 at 2.59 Å) and 6 Fe at 2.93 to 3.04 Å", "Fe3": "7 Al at 2.49 to 2.68 Å, 6 Fe (1 at 2.56 and 5 at 2.98 to 3.04 Å) and 1 Nb at 2.68 Å", "Al1": "8 Fe (2 at 2.56, 4 at 2.59 and 2 at 2.63 Å) and 6 Nb (2 at 2.93 and 4 at 3.01 Å)", "Al2": "8 Fe (4 at 2.49, 2 at 2.54 and 2 at 2.68 Å) and 2 Al at 2.84 Å", "Al3": "8 Fe at 2.52 to 2.64 Å, 1 Al at 2.84 Å and 3 Nb (1 at 2.91 and 2 at 2.98 Å)"}, "lowest_mixture_of_other_formulas": [{"formula": "Fe5Al", "space_group": "C2/m", "share_of_atoms": 0.5, "formation_energy_eV_per_atom": -0.138, "structure_is_by_analogy": true}, {"formula": "Nb2FeAl3", "space_group": "P6_3/mmc", "share_of_atoms": 0.5, "formation_energy_eV_per_atom": -0.408, "structure_is_from": "Alexandria"}], "energy_above_that_mixture_meV_per_atom": 81}, "notes_on_the_results": {"notes": ["The crystal's relaxation began in space group P-3m1 with 12 atoms in the primitive cell, and didn't keep that symmetry.", "Another structure of this formula, one from Alexandria in space group P-3m1, lies 19 meV per atom above the crystal."]}, "run_times": {"relaxation_and_ground_state": ["The learned potential PET-OMat, first guess at the structure, which DFT may not use (12 atoms): 9 s on 4 vCPUs (Intel Xeon).", "r²SCAN single point, 19 runs: from 7 s (12 atoms, 400 k-points, light settings) to 2.1 min (24 atoms, 200 k-points, spin-polarised, light settings) on 4 vCPUs, summing to 14 min.", "r²SCAN single point, 6 runs (spin-polarised): from 6 s (12 atoms, 400 k-points, light settings) to 68 s (24 atoms, 200 k-points, light settings) on 16 vCPUs, summing to 2.8 min.", "r²SCAN single point, 5 runs (24 atoms, spin-polarised): from 3 s to 4 s (both of those: 200 k-points, light settings) on one H100 GPU, summing to 20 s.", "r²SCAN relaxation, 2 runs (12 atoms, 243 k-points, spin-polarised, 6 steps): 52 to 63 s each on 4 vCPUs (Intel Xeon).", "r²SCAN relaxation, 2 runs (24 atoms, 126 k-points, spin-polarised): 26 s (6 steps) and 48 s (8 steps) on 16 vCPUs (AMD EPYC).", "r²SCAN relaxation, 2 runs (24 atoms, spin-polarised): 5 s (126 k-points, 7 steps) and 7 s (150 k-points, 11 steps) on one H100 GPU.", "r²SCAN single point, 16 runs (spin-polarised, light settings): from 29 s (12 atoms, 400 k-points) to 5.2 min (24 atoms, 200 k-points) on 16 vCPUs, summing to 30 min.", "r²SCAN single point, 5 runs (spin-polarised, light settings): from 24 s (12 atoms, 400 k-points) to 2.3 min (24 atoms, 200 k-points) on one H100 GPU, summing to 5.9 min.", "r²SCAN single point, 4 runs (spin-polarised): from 24 s (12 atoms, 72 k-points) to 4.8 min (24 atoms, 200 k-points, light settings) on 4 vCPUs, summing to 7.3 min.", "r²SCAN single point, with its SCF unconverged, 3 runs (24 atoms, 200 k-points, spin-polarised, light settings): 7.4 to 13 min each on 4 vCPUs (Intel Xeon), summing to 28 min.", "r²SCAN relaxation (12 atoms, 243 k-points, spin-polarised, 6 steps): 4.8 min on 4 vCPUs (AMD EPYC 9R45).", "r²SCAN relaxation (12 atoms, 243 k-points, spin-polarised, 10 steps): 1.7 min on 16 vCPUs (Intel Xeon).", "r²SCAN single point with band energies (24 atoms, 288 k-points, bands at 214 k-points, spin-polarised): 81 s on 16 vCPUs (AMD EPYC).", "Together these used 14 vCPU-hours and 6.5 min of an H100."]}}